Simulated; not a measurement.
{"interface": "Cu(111) under a silica sheet that faces it with 4 metal-bound oxygens", "series": ["Cu(111) under sheets of methylated silica", "Metals under a silica sheet that faces them with 4 metal-bound oxygens"], "model": "One (111) layer of cristobalite, Si8O12 in a cell, with four methyl groups on its far side, stands for a low-k film. It takes the lattice of a slab of four metal layers, of which two are held. A real film is amorphous, porous and thicker, and a deposited metal can react with it.", "method": "Plane-wave PAW calculations in the DFT code, at 0 K and with no zero-point energy, in a cell 30 Å high with a dipole correction, and a smooth cutoff centred on 570 eV. The structures were relaxed in r²SCAN+rVV10, with 3×3 k-points and 0.25 eV of Gaussian smearing. The values are single points on those, at that lattice. The functionals have 4×4 or 5×5 k-points and 0.2 eV of Gaussian smearing, extrapolated to none, and a search for lower electronic states. The RPA is on PBEsol's orbitals, without spin, on 3×3 k-points with 0.1 eV of Fermi–Dirac smearing and a screening cutoff of 200 eV. H2 has a box of its own, about 11 Å wide, and in the RPA only Γ, with fixed occupations.", "search": "The learned potential PET-MAD and D3 relaxed 96 random starts of the sheet on the metal, and 48 of the free one. r²SCAN+rVV10 then relaxed 5 and 3 of the low forms in which the sheet stayed whole, and the lowest of each counts. No reaction of the groups was searched for.", "known_errors": "With 2×2 k-points, or a screening cutoff of 150 eV, the RPA's values moved by up to 0.014 J/m² (4%) in three cases on Ru, and by up to 0.026 (14%) in two on Cu. Finer runs than ours didn't finish. With a methylated sheet raised by 4.5 Å, on Ru and on Cu, it gave within 0.003 J/m² of zero. In five cases another random search moved r²SCAN+rVV10's value by under 1% in four, and by 0.04 J/m² (14%) in one. One sheet lacks the dispersion of a thicker film's deeper layers, so its works are probably low.", "lab_check": "This sort has had no lab check, as a brief search found no measured work of adhesion on a low-k film. The nearest value that we have, compared after ours were known, is 0.8 J/m² for solid Cu on SiO2 at 500 °C (Furuya 1995, doi:10.1063/1.360604, from its abstract). For Cu under the hydroxylated sheet the RPA is 82% below that, and r²SCAN+rVV10 63%, though that silica's surface groups are unknown to us.", "doubts": ["Some of these results are doubtful; see the notes after them."], "result": {"quantity": "the energy gained when the hydroxylated sheet binds to the metal and releases H2, in J/m²", "about": "It's against the bare metal and the free sheet with all its hydroxyls, each relaxed on that lattice, with the lost hydrogen as H2. So it's a reaction's energy, and not the work of breaking the bonds.", "values": {"r²SCAN+rVV10": 0.386, "r²SCAN": 0.139, "rev-vdW-DF2": 0.168, "RPBE+D4": 0.462, "RPA": 0.184}}, "r²SCAN+rVV10": {"area_A2": 87.8, "shortest_distance_to_the_metal_A": {"O": 2.04, "Si": 3.15}, "work_function_eV": {"bare": 4.91, "covered, which includes the sheet's own dipole": 3.8}, "free_sheets_vacuum_level_on_its_far_side_less_its_near_sides_eV": -0.8, "bader_charge_of_the_sheet_e": -2.64}, "structure": {"about": "Relaxed in r²SCAN+rVV10, in Å.", "cell": [[10.07, 0.0, 0.0], [-5.035, 8.721, 0.0], [0.0, 0.0, 30.0]], "atoms": ["Cu -0.000 -0.000 7.500", "Cu 1.259 -0.727 9.556", "Cu 2.516 -1.474 11.615", "Cu 3.731 -2.147 13.648", "Cu -1.259 2.180 7.500", "Cu -0.000 1.453 9.556", "Cu 1.257 0.744 11.583", "Cu 2.511 -0.011 13.586", "Cu -2.518 4.360 7.500", "Cu -1.259 3.634 9.556", "Cu 0.000 2.915 11.646", "Cu 1.246 2.142 13.664", "Cu -3.776 6.541 7.500", "Cu -2.518 5.814 9.556", "Cu -1.244 5.091 11.584", "Cu -0.019 4.336 13.657", "Cu 2.517 -0.000 7.500", "Cu 3.776 -0.727 9.556", "Cu 5.036 -1.460 11.573", "Cu 6.322 -2.153 13.622", "Cu 1.259 2.180 7.500", "Cu 2.517 1.453 9.556", "Cu 3.776 0.741 11.580", "Cu 5.011 0.004 13.565", "Cu -0.000 4.360 7.500", "Cu 1.259 3.634 9.556", "Cu 2.518 2.911 11.582", "Cu 3.788 2.142 13.645", "Cu -1.259 6.541 7.500", "Cu -0.000 5.814 9.556", "Cu 1.270 5.082 11.604", "Cu 2.519 4.357 13.628", "Cu 5.035 -0.000 7.500", "Cu 6.294 -0.727 9.556", "Cu 7.556 -1.442 11.655", "Cu 8.783 -2.155 13.649", "Cu 3.776 2.180 7.500", "Cu 5.035 1.453 9.556", "Cu 6.302 0.727 11.592", "Cu 7.553 -0.020 13.680", "Cu 2.517 4.360 7.500", "Cu 3.776 3.634 9.556", "Cu 5.040 2.914 11.647", "Cu 6.260 2.190 13.651", "Cu 1.259 6.541 7.500", "Cu 2.517 5.814 9.556", "Cu 3.768 5.084 11.610", "Cu 5.059 4.331 13.662", "Cu 7.552 -0.000 7.500", "Cu 8.811 -0.727 9.556", "Cu 10.066 -1.460 11.575", "Cu 11.355 -2.155 13.638", "Cu 6.294 2.180 7.500", "Cu 7.552 1.453 9.556", "Cu 8.803 0.727 11.586", "Cu 10.089 0.002 13.566", "Cu 5.035 4.360 7.500", "Cu 6.294 3.634 9.556", "Cu 7.552 2.895 11.577", "Cu 8.851 2.194 13.634", "Cu 3.776 6.541 7.500", "Cu 5.035 5.814 9.556", "Cu 6.280 5.089 11.583", "Cu 7.552 4.359 13.541", "Si 2.711 2.309 16.596", "Si 2.709 5.058 17.987", "O 2.501 3.468 17.713", "O 4.212 1.699 16.717", "O 1.683 1.092 16.895", "O 2.507 2.915 15.114", "C 2.387 5.387 19.770", "H 2.522 6.446 19.998", "H 1.362 5.111 20.028", "H 3.063 4.815 20.408", "Si 0.214 6.304 16.582", "Si 0.085 9.321 17.500", "O 0.019 7.913 16.684", "O 1.716 5.943 17.057", "O -0.832 5.510 17.536", "O 0.008 5.857 15.043", "C -0.502 9.064 19.228", "H -0.493 9.998 19.793", "H -1.523 8.678 19.224", "H 0.128 8.343 19.754", "Si 7.726 1.975 16.615", "Si 7.730 4.907 17.645", "O 7.529 3.588 16.704", "O 9.202 1.654 17.194", "O 6.639 1.185 17.527", "O 7.574 1.522 15.072", "C 7.382 4.482 19.403", "H 6.354 4.128 19.507", "H 8.050 3.690 19.751", "H 7.513 5.347 20.055", "Si 5.203 6.303 16.601", "Si 5.308 9.257 17.473", "O 4.899 7.898 16.674", "O 6.727 6.064 17.099", "O 4.231 5.482 17.606", "O 5.007 5.818 15.074", "C 5.439 8.921 19.281", "H 4.464 8.642 19.689", "H 6.132 8.100 19.478", "H 5.793 9.802 19.821"]}, "notes_on_the_results": {"doubts": ["In RPBE+D4 the DFT code warned of dispersion_reference_change.", "In RPA the DFT code warned of large_rpa_mesh_correction."]}, "run_times": ["r²SCAN+rVV10 relaxation of a bulk crystal, in the DFT code (4 atoms): 12 s on 8 vCPUs (AMD EPYC).", "r²SCAN+rVV10 relaxation, in the DFT code, 9 runs (2 to 104 atoms): 8 to 21 s each on one H200.", "relaxations with the learned potential PET-MAD and D3, and not DFT, 2 runs (44 to 104 atoms): 138 to 456 s each on 16 vCPUs (AMD EPYC).", "r²SCAN+rVV10 relaxation, in the DFT code (44 atoms): 12 s on one H100.", "r²SCAN+rVV10 single point, in the DFT code, 5 runs (2 to 104 atoms): 8 to 50 s each on one H200.", "r²SCAN single point, in the DFT code, 4 runs (2 to 104 atoms): 9 to 44 s each on one H200.", "rev-vdW-DF2 single point, in the DFT code, 4 runs (2 to 104 atoms): 10 to 34 s each on one H200.", "RPBE+D4 single point, in the DFT code, 4 runs (2 to 104 atoms): 10 to 30 s each on one H200.", "RPA@PBEsol single point, in the DFT code, 4 runs (2 to 104 atoms): 9 to 591 s each on one H200."]}